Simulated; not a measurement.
{"formula": "Ca2RuH6", "space_group": "Fm-3m", "property": "Seebeck coefficient against doping and temperature", "of": {"carriers": "electrons"}, "method": {"name": "Boltzmann equation at a constant relaxation time, on HSE06's bands with spin–orbit coupling, as our own script fitted them to its levels and r²SCAN's", "program": "The DFT code and BoltzTraP2 26.3.1", "known_error": "In our only tests with gaps over 1 eV in r²SCAN, on three oxides and TiCoSb, whose gaps reach 2.2 eV, it fell short of all 14 measured coefficients, typically by a third."}, "notes": ["BoltzTraP2 interpolated the bands from 69 k-points that symmetry leaves distinct, and misses further points near the edges by about 1 meV.", "Each mass is that of one parabolic band with as many electrons and the same conductivity or Seebeck coefficient.", "While one sign of carrier conducts, the coefficient depends on how the relaxation time changes with energy, and not on its length. The second set of values has scattering in proportion to the density of states, which in doped crystals missed measurements by more, nearly always falling short, and sometimes had the wrong sign.", "The highest power factor is sought among the dopings of 10¹⁷ to 10²¹ per cm³ that give the coefficient the carriers' own sign, and leave the Fermi level within 0.5 eV of the gap.", "Doping only moves the Fermi level in the static crystal's bands, which is crude at 10²¹ per cm³. Phonon drag and polarons are left out, and whether the crystal can be so doped or so heated isn't calculated.", "The remaining notes are on the crystal's structure and ground state.", "The gap in r²SCAN is typically 20 to 30% too narrow, by our tests."], "structure": {"cell": {"a": 7.186}, "sites": [["Ca", "8c", 0.25, 0.25, 0.25], ["Ru", "4a", 0, 0, 0], ["H", "24e", 0.237, 0, 0]], "relaxed_in": "r²SCAN", "starting_structure": "a calculated one from the Materials Project"}, "values": {"net_doping_per_cm3": [1e+18, 1e+19, 1e+20, 1e+21], "seebeck_coefficient_microvolt_per_K": {"300 K": [-542, -345, -161, -45], "600 K": [-633, -435, -243, -87], "900 K": [-687, -489, -294, -122]}, "seebeck_coefficient_with_scattering_by_density_of_states_microvolt_per_K": {"300 K": [-490, -294, -121, -22], "600 K": [-580, -383, -193, -46], "900 K": [-631, -433, -239, -71]}, "conductivity_over_relaxation_time_1e18_per_ohm_m_s": {"300 K": [0.039, 0.39, 3.8, 34], "600 K": [0.037, 0.37, 3.7, 33], "900 K": [0.035, 0.35, 3.5, 31]}, "fermi_level_above_the_conduction_band_bottom_eV": {"300 K": [-0.1, -0.04, 0.04, 0.23], "600 K": [-0.25, -0.13, 0.0, 0.22], "900 K": [-0.43, -0.25, -0.06, 0.19]}, "conductivity_mass_in_electron_masses": {"300 K": [0.72, 0.72, 0.73, 0.83], "600 K": [0.76, 0.76, 0.77, 0.86], "900 K": [0.81, 0.81, 0.82, 0.91]}, "seebeck_mass_in_electron_masses": {"300 K": [1.5, 1.5, 1.5, 1.5], "600 K": [1.5, 1.5, 1.5, 1.5], "900 K": [1.5, 1.5, 1.5, 1.5]}, "highest_power_factor_over_relaxation_time_1e10_W_per_m_K2_s": {"300 K": 10, "600 K": 28, "900 K": 47}, "doping_at_that_power_factor_per_cm3": {"300 K": 2e+20, "600 K": 4e+20, "900 K": 7e+20}, "seebeck_coefficient_at_that_power_factor_microvolt_per_K": {"300 K": -130, "600 K": -140, "900 K": -146}, "gap_of_these_bands_eV": 3.84}, "ground_state": {"method": "r²SCAN", "program": "dft", "energy_above_hull_meV_per_atom": 0, "magnetic_order": "none"}, "notes_on_the_results": {"notes": ["The bands are r²SCAN's, corrected by a fit to HSE06's own levels at 56 k-points. Near the edges the fit misses a point that is left out of it by about 1 meV, on average.", "The bands have a gap of 3.84 eV, against a gap of 2.78 eV in r²SCAN with spin–orbit coupling.", "Within 0.3 eV of their bottom, the conduction bands have minima at X (3 valleys). Valleys with a barrier of under 15 meV between them count as one."]}, "run_times": {"this_property": ["r²SCAN+SOC single point with band energies, 3 runs (9 atoms, 5×5×5 k-mesh): from 8 s (bands at 8 k-points) to 9 s (bands at 18 k-points) on 4 vCPUs (AMD EPYC), summing to 26 s.", "r²SCAN+SOC single point with band energies (9 atoms, 5×5×5 k-mesh, bands at 53 k-points): 7 s on 16 vCPUs (AMD EPYC).", "Gaussian-process model of a hybrid's correction to the bands, 3 runs: 1 to 2 s each on 4 vCPUs (AMD EPYC), summing to 4 s.", "HSE06+SOC single point with band energies, 2 runs (9 atoms, 4×4×4 k-mesh, light settings): 17 s (bands at 28 k-points) and 34 s (bands at 20 k-points) on 16 vCPUs (AMD EPYC).", "BoltzTraP2, band interpolation and Boltzmann transport (9 atoms, 5 bands, 69 irreducible k-points): 7 s on 4 vCPUs (AMD EPYC).", "BoltzTraP2, band interpolation and search for valleys (9 atoms, 5 bands, 69 irreducible k-points): 4 s on 4 vCPUs (AMD EPYC).", "Together these used 18 vCPU-minutes."]}}